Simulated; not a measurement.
{"material": "amorphous Zr₇₅Hf₁₉Al₆ oxide", "family": "amorphous high-κ oxides", "design": {"base": "Zr", "second": "Hf", "second_percent": 19, "third": "Al", "third_percent": 6, "fourth": null, "fourth_percent": 0, "nitrogen": 0}, "nominal_atomic_percent": {"Al": 2.02, "Hf": 6.4, "O": 66.33, "Zr": 25.25}, "method": "One cell of this glass, which learned potentials quenched from the melt and DFT then relaxed. One cell's values scatter about the glass's. Springs kept the hot anions from pairing. So fast a quench leaves more disorder than a real glass has, and the composition may really crystallise or unmix. VASP then calculated the cells in r²SCAN+rVV10 at one k-point, without spin. A cell counts as relaxed if no force is over 0.15 eV/Å. A learned potential proposes how the ions follow a strain or a field, and directions in which it slides are pinned. That can leave one cell's modulus a fifth too high. The moduli are Voigt's averages, an upper bound. Neighbours are counted within 1.32 times the cation's usual distance to its three nearest anions, and their means are over the cations. The mean bond length averages each kind of bond's median. The formation energy is from the elements' crystals and molecules, whose runs had their own cutoff and k-meshes, with no correction. The electrons' responses are plain r²SCAN's. The spectrum is of independent electrons on a finer mesh, with the empty bands raised by HSE06's shift. Tauc's line is fitted where α is 30,000 to 200,000 per cm, and no gap is given where it ends well below the cells' lowest transitions. The index is at 633 nm, from ε∞ in a finite field, with that spectrum's dispersion.", "check_against_measurements": {"summary": "Against measurements on dense films and bulk glasses of oxides and oxynitrides, this method's mean error, and its root-mean-square error in a change, were: density 1% low and 5% (45 cases); Young's modulus 18% low and 21% (29 cases); index 1% high and 3% (34 cases); dielectric constant κ 3% low and 37% (76 cases); Tauc gap 13% low and 23% (31 cases, and 1 with no value). Over amorphous materials of all sorts, they were 1% high and 2% for 50 bond lengths, and 1% high and 13% for 53 coordination numbers. No formation energy or thermal conductivity was compared.", "properties": {"density": {"bar": "met", "least_change_taken_as_resolved": "12%"}, "Young's modulus": {"bar": "missed, with an error in a change of 21% (23% among films), against a bar of 11% and 64% for predicting no change", "least_change_taken_as_resolved": "26%"}, "refractive index": {"bar": "missed, with an error in a change of 4.1% among films, against a bar of 3.5% and 19% for predicting no change", "least_change_taken_as_resolved": "7%"}, "dielectric constant κ": {"bar": "missed, with an error in a change of 37% (45% among films), against a bar of 15% and 90% for predicting no change", "least_change_taken_as_resolved": "57%"}, "Tauc gap": {"bar": "missed, with an error in a change of 23%, against a bar of 9% and 39% for predicting no change", "least_change_taken_as_resolved": "26%"}, "mean bond length": {"bar": "missed, with an error in a change of 2.7% among films, against a bar of 2% and 22% for predicting no change", "least_change_taken_as_resolved": "4%"}, "mean coordination number": {"bar": "missed, with an error in a change of 13% (15% among films), against a bar of 10% and 69% for predicting no change", "least_change_taken_as_resolved": "17%"}}}, "known_limit": "In the comparison with measurements, five of nine films with much La or Zr had a calculated κ of 1.6 to 1.8 times the measured one, though two of LaLuO₃ had a third too little. So a rise in κ that comes from adding either may not be real.", "atoms_in_the_cell": {"Al": 2, "Hf": 6, "O": 65, "Zr": 25}, "density_g_per_cm3": 6.436, "youngs_modulus_gpa": 166.155, "mean_coordination": 6.606, "mean_bond_length_angstrom": 2.133, "formation_energy_ev_per_atom": -3.662, "static_dielectric_constant": 27.675, "refractive_index": 2.21, "tauc_gap_ev": 5.095, "bulk_modulus_gpa": 153.903, "shear_modulus_gpa": 62.934, "electronic_dielectric_constant": 4.719, "hse06_gap_between_levels_at_gamma_ev": 5.17, "failures": [], "structure_from_the_learned_potential": {"cubic_cell_side_angstrom": 10.481, "positions_angstrom": {"Al": [[9.646, 8.422, 9.743], [10.065, 0.969, 3.421]], "Hf": [[6.753, 8.645, 8.293], [8.097, 0.684, 9.865], [3.577, 7.779, 4.683], [7.679, 2.882, 1.758], [2.04, 4.868, 2.946], [4.111, 0.239, 6.663]], "O": [[10.202, 2.404, 5.769], [5.381, 9.796, 1.934], [7.141, 0.961, 5.236], [2.782, 8.91, 1.642], [3.496, 1.158, 2.087], [2.185, 0.709, 5.565], [7.728, 7.658, 6.798], [4.342, 1.837, 10.228], [6.865, 2.223, 10.426], [9.322, 5.602, 5.651], [5.49, 1.36, 7.547], [7.567, 6.664, 1.853], [10.245, 7.899, 5.937], [10.206, 7.835, 0.777], [8.109, 10.336, 1.231], [9.805, 7.424, 3.246], [3.868, 5.336, 1.951], [5.454, 4.136, 6.833], [8.919, 5.719, 8.261], [2.232, 3.542, 0.871], [0.264, 5.14, 10.305], [7.543, 4.165, 3.57], [8.378, 4.655, 0.56], [4.699, 7.368, 3.159], [0.465, 4.257, 7.746], [2.711, 0.868, 8.005], [6.112, 4.334, 1.564], [3.297, 8.922, 9.57], [7.844, 3.402, 6.083], [8.758, 2.111, 8.372], [10.413, 4.694, 2.961], [0.376, 7.97, 8.557], [6.077, 2.019, 2.835], [5.902, 6.626, 8.431], [1.832, 8.745, 4.176], [3.406, 3.402, 3.192], [2.01, 0.377, 0.062], [3.149, 3.521, 7.916], [2.218, 6.007, 7.416], [7.091, 4.273, 8.779], [4.34, 6.769, 6.229], [6.98, 6.353, 4.834], [9.394, 2.251, 0.554], [0.249, 0.003, 2.117], [4.72, 4.411, 10.028], [7.979, 10.209, 7.916], [5.023, 4.58, 4.491], [0.946, 2.153, 3.087], [4.54, 9.577, 4.884], [2.459, 8.845, 6.976], [7.959, 7.931, 9.873], [0.878, 2.582, 9.352], [4.617, 1.6, 5.023], [5.465, 7.281, 0.485], [7.304, 9.005, 3.598], [10.022, 10.15, 9.763], [4.987, 9.081, 7.517], [9.732, 10.387, 4.798], [2.225, 3.339, 5.467], [8.819, 2.14, 3.293], [0.26, 0.377, 7.306], [1.579, 6.548, 1.919], [2.508, 5.924, 4.557], [2.957, 6.345, 9.771], [6.216, 9.893, 9.964]], "Zr": [[3.522, 7.132, 1.067], [0.844, 9.559, 5.782], [0.928, 1.817, 0.848], [9.681, 6.026, 1.549], [4.324, 3.183, 1.345], [2.785, 1.702, 3.9], [9.352, 3.861, 4.595], [2.052, 4.499, 9.416], [7.225, 5.583, 6.99], [6.207, 2.979, 4.952], [3.536, 4.764, 6.144], [8.48, 7.7, 4.756], [8.684, 1.181, 6.561], [5.961, 0.061, 3.772], [7.004, 8.72, 1.298], [5.417, 2.948, 8.71], [9.375, 3.851, 9.287], [1.398, 2.32, 7.125], [0.886, 8.601, 2.332], [0.107, 6.326, 7.238], [3.666, 7.463, 8.106], [4.085, 10.417, 0.434], [5.974, 5.743, 3.152], [6.501, 5.589, 10.33], [1.463, 9.921, 8.854]]}}, "structure_relaxed_by_dft": {"cubic_cell_side_angstrom": 10.468, "positions_angstrom": {"Al": [[9.632, 8.407, 9.721], [10.027, 0.954, 3.408]], "Hf": [[6.746, 8.628, 8.284], [8.075, 0.684, 9.852], [3.557, 7.771, 4.694], [7.667, 2.883, 1.753], [2.042, 4.86, 2.932], [4.103, 0.234, 6.65]], "O": [[10.186, 2.396, 5.761], [5.368, 9.776, 1.931], [7.133, 0.963, 5.217], [2.775, 8.898, 1.635], [3.483, 1.147, 2.091], [2.186, 0.712, 5.576], [7.717, 7.646, 6.789], [4.332, 1.835, 10.213], [6.848, 2.233, 10.409], [9.326, 5.596, 5.634], [5.5, 1.364, 7.52], [7.565, 6.656, 1.864], [10.232, 7.891, 5.939], [10.189, 7.833, 0.772], [8.088, 10.353, 1.25], [9.812, 7.413, 3.246], [3.871, 5.324, 1.949], [5.451, 4.129, 6.818], [8.907, 5.719, 8.246], [2.218, 3.546, 0.881], [0.269, 5.142, 10.287], [7.539, 4.16, 3.562], [8.366, 4.646, 0.562], [4.673, 7.355, 3.166], [0.462, 4.239, 7.741], [2.721, 0.864, 8.008], [6.106, 4.329, 1.567], [3.297, 8.908, 9.557], [7.835, 3.412, 6.078], [8.729, 2.106, 8.365], [10.407, 4.688, 2.952], [0.387, 7.961, 8.545], [6.053, 2.027, 2.821], [5.881, 6.628, 8.43], [1.825, 8.749, 4.169], [3.392, 3.396, 3.185], [2.005, 0.374, 0.068], [3.148, 3.518, 7.899], [2.217, 5.999, 7.397], [7.085, 4.271, 8.763], [4.353, 6.751, 6.219], [6.976, 6.334, 4.838], [9.379, 2.256, 0.552], [0.243, 0.007, 2.104], [4.716, 4.407, 10.014], [7.978, 10.186, 7.899], [5.011, 4.569, 4.472], [0.924, 2.145, 3.092], [4.538, 9.559, 4.885], [2.471, 8.83, 6.944], [7.951, 7.914, 9.863], [0.882, 2.564, 9.34], [4.606, 1.593, 5.007], [5.47, 7.276, 0.498], [7.285, 8.977, 3.581], [9.992, 10.14, 9.753], [4.981, 9.073, 7.509], [9.709, 10.361, 4.788], [2.218, 3.337, 5.449], [8.792, 2.134, 3.291], [0.256, 0.381, 7.306], [1.583, 6.542, 1.906], [2.505, 5.92, 4.546], [2.966, 6.329, 9.761], [6.222, 9.883, 9.947]], "Zr": [[3.524, 7.125, 1.072], [0.843, 9.548, 5.779], [0.917, 1.813, 0.853], [9.683, 6.017, 1.538], [4.331, 3.174, 1.358], [2.768, 1.7, 3.9], [9.345, 3.855, 4.58], [2.059, 4.492, 9.413], [7.216, 5.572, 6.968], [6.198, 2.975, 4.946], [3.537, 4.759, 6.126], [8.478, 7.686, 4.753], [8.664, 1.172, 6.559], [5.946, 0.062, 3.76], [7.005, 8.708, 1.316], [5.41, 2.941, 8.697], [9.354, 3.844, 9.27], [1.393, 2.32, 7.12], [0.885, 8.594, 2.321], [0.112, 6.311, 7.229], [3.671, 7.449, 8.097], [4.082, 10.403, 0.428], [5.969, 5.745, 3.148], [6.492, 5.584, 10.315], [1.459, 9.919, 8.848]]}}, "run_times": ["melt and quench on the learned potential PET-MAD-S 1.6 (with VASP's single points, to correct its pressure), 6 runs (98 to 101 atoms): 6,489 to 8,730 s each on 4 vCPUs (AMD EPYC).", "r²SCAN+rVV10 relaxation in VASP, 6 runs (98 to 101 atoms): 194 to 548 s each on 16 vCPUs (AMD EPYC, Intel Xeon).", "r²SCAN response to a field in VASP, 4 runs (98 to 101 atoms): 1,049 to 1,848 s each on 16 vCPUs (AMD EPYC, Intel Xeon).", "r²SCAN+rVV10 force constants in VASP, 4 runs (98 to 101 atoms): 303 to 694 s each on 16 vCPUs (AMD EPYC, Intel Xeon).", "r²SCAN+rVV10 elastic constants in VASP, 6 runs (98 to 101 atoms): 587 to 2,072 s each on 16 vCPUs (AMD EPYC, Intel Xeon).", "HSE06 levels in VASP, 4 runs (98 to 101 atoms): 265 to 450 s each on 16 vCPUs (AMD EPYC, Intel Xeon).", "r²SCAN optical spectrum in VASP, 4 runs (98 to 101 atoms): 324 to 689 s each on 16 vCPUs (AMD EPYC, Intel Xeon)."]}